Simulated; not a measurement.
{"material": "amorphous La₃₈Ti₃₃Zr₂₉ oxide", "nominal_atomic_percent": {"La": 13.52, "O": 64.41, "Ti": 11.74, "Zr": 10.32}, "how_its_cells_were_made": "The learned potential PET-MAD-S 1.6 cooled 6 melts of about 102 atoms (starting temperature 3700 to 4200 K) at 82 to 270 K/ps, with its pressure corrected to DFT's, to 45% of their starting temperature, and then to 300 K in a few ps. VASP, in r²SCAN+rVV10 without spin, then relaxed each glass's atoms and volume at 0 K. Springs kept the hot anions from pairing. So fast a quench leaves more disorder than a real glass has, and the composition may really crystallise or unmix.", "cell": "Number 2 of 6. One cell's values scatter about the glass's.", "atoms_in_the_cell": {"La": 14, "O": 67, "Ti": 12, "Zr": 11}, "structure": {"method": "A learned potential's quench, last relaxed in r²SCAN+rVV10 by our DFT code.", "cubic_cell_side_angstrom": 11.31, "positions_angstrom": {"La": [[7.92, 0.61, 6.26], [9.12, 7.16, 5.21], [4.8, 8.77, 0.11], [10.27, 3.66, 4.32], [7.18, 4.46, 6.81], [2.1, 3.17, 2.11], [6.75, 5.66, 10.84], [10.56, 0.92, 1.26], [2.35, 9.46, 8.03], [10.24, 6.33, 9.0], [8.52, 8.42, 1.23], [4.46, 3.04, 9.91], [1.58, 1.14, 5.42], [7.28, 8.67, 8.46]], "O": [[4.84, 5.39, 2.78], [9.35, 7.89, 7.42], [8.86, 10.61, 7.99], [9.82, 6.35, 1.07], [6.56, 6.87, 6.72], [8.38, 7.19, 10.0], [6.56, 7.2, 1.25], [2.81, 10.27, 4.77], [9.48, 9.9, 5.42], [5.62, 7.31, 9.49], [3.23, 3.05, 6.01], [3.79, 6.9, 0.84], [7.19, 9.67, 10.9], [0.92, 7.51, 0.53], [5.47, 11.12, 4.02], [0.67, 3.25, 6.44], [8.73, 1.14, 10.91], [0.57, 2.19, 3.48], [3.74, 11.15, 6.9], [2.67, 7.41, 9.56], [10.26, 8.22, 3.11], [7.7, 4.7, 1.67], [8.96, 4.44, 10.56], [0.7, 10.98, 7.14], [6.2, 2.42, 5.9], [7.66, 7.59, 3.56], [4.94, 11.08, 0.5], [10.98, 4.66, 2.39], [8.23, 5.07, 4.46], [11.24, 6.06, 4.56], [6.17, 10.38, 6.83], [5.6, 5.07, 5.1], [6.36, 1.03, 9.18], [0.75, 8.35, 6.29], [8.43, 2.43, 7.73], [3.56, 1.99, 3.62], [9.95, 1.8, 5.81], [9.05, 10.65, 2.51], [4.93, 7.94, 4.6], [6.88, 0.85, 1.73], [9.65, 4.7, 7.07], [3.02, 6.19, 4.95], [3.85, 8.91, 2.38], [4.13, 5.32, 10.08], [1.36, 1.44, 11.14], [2.3, 10.0, 10.75], [9.08, 2.71, 2.21], [1.62, 7.85, 3.42], [0.59, 5.19, 10.14], [4.08, 5.3, 7.38], [1.3, 5.8, 7.07], [3.63, 0.85, 9.49], [2.2, 3.36, 8.71], [6.67, 4.01, 9.03], [2.01, 5.62, 2.04], [10.64, 2.77, 9.09], [0.37, 10.82, 3.41], [6.69, 2.82, 0.0], [3.93, 2.04, 0.74], [10.8, 9.95, 0.45], [3.98, 7.94, 7.12], [2.75, 0.09, 1.87], [2.38, 3.9, 11.24], [4.82, 9.81, 9.12], [10.97, 3.2, 0.42], [5.92, 2.78, 2.99], [0.1, 8.82, 9.12]], "Ti": [[1.34, 6.81, 5.54], [4.96, 0.0, 8.3], [2.91, 0.52, 11.26], [7.27, 2.69, 1.77], [2.27, 4.17, 7.13], [4.11, 6.63, 8.72], [4.85, 6.68, 5.95], [10.13, 9.95, 3.69], [10.29, 2.97, 7.31], [0.7, 9.06, 10.86], [0.82, 3.36, 10.26], [9.63, 4.48, 1.07]], "Zr": [[8.25, 2.73, 9.71], [2.37, 5.96, 11.16], [10.46, 9.7, 7.33], [4.76, 9.92, 5.36], [4.84, 3.21, 4.76], [4.83, 0.86, 2.36], [3.55, 6.91, 2.9], [6.85, 0.27, 11.06], [6.78, 5.88, 3.12], [0.19, 6.62, 2.4], [2.17, 9.81, 3.01]]}}, "density": {"method": "The volume that VASP's r²SCAN+rVV10 gave after the learned potential's quench.", "known_error": "It was 4% from the measured density (root mean square) in 45 oxide glasses and dense films.", "g_per_cm3": 5.27}, "thermal_conductivity": {"method": "Calculated by the harmonic theory of Allen and Feldman, in r²SCAN+rVV10 without spin, by our plane-wave PAW DFT code. That relaxed the cell's atoms again at its volume, to 0.003 eV/Å, and found its force constants by perturbation theory, at 500 eV and Γ. They were interpolated to 4×4×4 wavevectors, with the long-ranged forces of the Born charges. A mode's diffusivity sums its couplings to the others by the heat flux, and we gave that sum's delta function a Gaussian's standard deviation of 0.99 meV, which is four spacings of the lower half of the modes. The modes have Bose–Einstein statistics, and the structure is frozen at every temperature. Anharmonicity, the long free paths of sound waves, any electrons' heat and a film's interfaces are left out.", "known_error": "It usually reads low, and it failed its check on films. For about 55 bulk oxide glasses at room temperature, it gave a median 0.8 of the measured value, and 0.65 to 1.1 for eight in ten. About a quarter of those were measured as diffusivities, which we multiplied by our own heat capacities. For 19 oxide and nitride films the median was 0.8 too, but that range was 0.5 to 1.6, and it predicted the changes between one laboratory's films no better than assuming none. In–Zn and In–Ga–Zn oxides read 0.45 to 0.75, and no oxide of Hf or Zr could be checked. Other temperatures are nearly unchecked, and the cold values can be much lower still, as Si₃N₄'s was at 100 K.", "at_300_k_w_per_m_k": 0.818, "along_x_y_and_z_at_300_k_w_per_m_k": [0.788, 0.784, 0.884], "by_temperature_w_per_m_k": {"100 K": 0.402, "150 K": 0.562, "200 K": 0.678, "250 K": 0.76, "300 K": 0.818, "400 K": 0.89, "500 K": 0.929, "600 K": 0.953}}, "dielectric_response": {"method": "Perturbation theory in r²SCAN+rVV10 by our DFT code, on a shifted 2×2×2 mesh, with the ions' part from the harmonic modes at Γ. One soft mode can dominate that part in a cell.", "known_error": "These weren't themselves checked against measurements. In 356 oxide cells both constants were a median 2% above those of a method in VASP, whose static constant erred by about 25% against measured oxides. That one was 1.6 to 1.8 times too high for five of nine films with much La or Zr, and only 0.4 to 0.6 of the four highest measured constants, those of Nb₂O₅, SrTa₂O₆, LaLuO₃ and a bismuth borate.", "electronic_dielectric_constant": 4.5, "static_dielectric_constant": 23.8, "mean_born_charges_e": {"La": 4.27, "O": -2.54, "Ti": 4.57, "Zr": 5.02}}, "notes_on_the_results": {"remarks": ["1 of the 6 melts showed Bragg peaks at first, and ended amorphous only when cooled again, faster."]}, "run_times": ["r²SCAN+rVV10 relaxation, perturbation theory with a field and Allen–Feldman sums in our DFT code (104 atoms): 737 s on 16 vCPUs (AMD EPYC)."]}